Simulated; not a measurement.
{"material": "amorphous Sc₀.₆La₀.₄O₁.₅ on GaN", "family": "amorphous insulators on GaN and silicon carbide", "design": {"channel": "GaN", "host": "Sc", "guest": "La", "share": 0.4, "nitrogen": 0}, "what": "one periodic stack of amorphous Sc₀.₆La₀.₄O₁.₅ and GaN(0001), with two interfaces", "formula": "Ga120La17Sc25H18N120O72", "method": "Quenched from the melt with the learned potential PET-MAD, and partly relaxed in r²SCAN with the channel's inner planes held. The barriers use this stack's line-up, HSE06 edges for the channel, and dielectric-dependent PBE0 edges for the vibrating glass. The channel is two mirrored halves, whose backs are capped with hydrogen and face each other across a gap.", "check_against_measurements": {"summary": "Barriers for holes were compared with 18 photoemission values from three groups, mostly of simple oxides on GaN. A change of insulator within one group's values was 0.63 eV off, against 1.03 eV for predicting no change, but among the metal oxides alone it was hardly better than predicting no change. Barriers for electrons failed the same check (1.6 eV off, no better than no change), and oxynitrides, the interface's own dipole and the other properties are unchecked.", "properties": {"barrier for holes": {"bar": "missed, with an error in a change of 0.63 eV, where 0.5 was allowed and predicting no change gives 1.03", "least_change_taken_as_resolved": "0.65 eV"}}, "failed": {"barrier for electrons": "an error in a change of 1.63 eV, against a bar of 0.50 and 1.60 for predicting no change"}}, "known_limit": "Against 12 measured cases on GaN and SiC, ten of this method's conduction edges were within about 0.8 eV, as often high as low. MgO's was about 3 eV too low, and that of an oxide of Al and Ti 1.5 eV too high. So a change in the barrier for electrons between insulators was no better than predicting none.", "caveats": ["By our own rule, a cell is partly crystallised if its cations' strongest Bragg peak is over half a perfect crystal's. Glassy ones have 0.15 to 0.4 of it, and some lie between.", "The hybrid's gaps of these glasses can miss those of real films by about 2 eV either way. Silica's is 9.9 eV against a measured 8.9 (Afanas'ev and Stesmans, 2000), and MgO's barriers on GaN are 2.3 eV for holes and 0.1 for electrons, against a measured 1.2 and 2.8 (Supardan and colleagues, 2019)."], "quench_ps": 13.8, "partly_crystallised": false, "strongest_bragg_peak_of_the_cations": 0.229, "barriers_ev": {"electrons": 1.994, "holes": 0.476}, "r2scan_gap_at_one_k_point_ev": 1.9, "largest_force_left_ev_angstrom": 0.354, "structure_from_learned_potential": {"lattice_angstrom": [[9.567, 5.524, 0.0], [-9.567, 5.524, 0.0], [0.0, 0.0, 46.375]], "sites_fractional": [["Ga", 0.0051, 0.4974, 0.6063], ["Ga", 0.1641, 0.8308, 0.6064], ["Ga", 0.9996, 0.9943, 0.6043], ["Ga", 0.1681, 0.3293, 0.6058], ["Ga", 0.3318, 0.6622, 0.6073], ["Ga", 0.3253, 0.1632, 0.6024], ["Ga", 0.4984, 0.4972, 0.6058], ["Ga", 0.663, 0.8304, 0.6065], ["Ga", 0.5002, 0.9911, 0.6025], ["Ga", 0.6666, 0.332, 0.5964], ["Ga", 0.8346, 0.6651, 0.6042], ["Ga", 0.8318, 0.1631, 0.6055], ["N", 0.1677, 0.6659, 0.5919], ["N", 0.3328, 0.9975, 0.5916], ["N", 0.1624, 0.1645, 0.5897], ["N", 0.3325, 0.4964, 0.5919], ["N", 0.4969, 0.8247, 0.5906], ["N", 0.4981, 0.3307, 0.5907], ["N", 0.6657, 0.663, 0.5918], ["N", 0.8301, 0.9955, 0.5918], ["N", 0.6663, 0.164, 0.5906], ["N", 0.8367, 0.4975, 0.5912], ["N", 0.9992, 0.8294, 0.5904], ["N", 0.0006, 0.3301, 0.592], ["Ga", 0.1676, 0.6671, 0.5498], ["Ga", 0.3324, 0.9987, 0.549], ["Ga", 0.1651, 0.1667, 0.5483], ["Ga", 0.3328, 0.4999, 0.5496], ["Ga", 0.4994, 0.8305, 0.5489], ["Ga", 0.498, 0.3336, 0.5478], ["Ga", 0.6664, 0.6667, 0.5495], ["Ga", 0.8326, 0.9987, 0.5495], ["Ga", 0.6672, 0.1646, 0.5477], ["Ga", 0.8367, 0.5023, 0.5481], ["Ga", 0.0006, 0.8334, 0.5487], ["Ga", 0.0005, 0.3331, 0.5496], ["N", 0.0, 0.5, 0.5352], ["N", 0.1667, 0.8333, 0.5352], ["N", 0.0, 0.0, 0.5352], ["N", 0.1667, 0.3333, 0.5352], ["N", 0.3333, 0.6667, 0.5352], ["N", 0.3333, 0.1667, 0.5352], ["N", 0.5, 0.5, 0.5352], ["N", 0.6667, 0.8333, 0.5352], ["N", 0.5, 0.0, 0.5352], ["N", 0.6667, 0.3333, 0.5352], ["N", 0.8333, 0.6667, 0.5352], ["N", 0.8333, 0.1667, 0.5352], ["Ga", 0.0, 0.5, 0.493], ["Ga", 0.1667, 0.8333, 0.493], ["Ga", 0.0, 0.0, 0.493], ["Ga", 0.1667, 0.3333, 0.493], ["Ga", 0.3333, 0.6667, 0.493], ["Ga", 0.3333, 0.1667, 0.493], ["Ga", 0.5, 0.5, 0.493], ["Ga", 0.6667, 0.8333, 0.493], ["Ga", 0.5, 0.0, 0.493], ["Ga", 0.6667, 0.3333, 0.493], ["Ga", 0.8333, 0.6667, 0.493], ["Ga", 0.8333, 0.1667, 0.493], ["N", 0.1667, 0.6667, 0.4792], ["N", 0.3333, 1.0, 0.4792], ["N", 0.1667, 0.1667, 0.4792], ["N", 0.3333, 0.5, 0.4792], ["N", 0.5, 0.8333, 0.4792], ["N", 0.5, 0.3333, 0.4792], ["N", 0.6667, 0.6667, 0.4792], ["N", 0.8333, 1.0, 0.4792], ["N", 0.6667, 0.1667, 0.4792], ["N", 0.8333, 0.5, 0.4792], ["N", 0.0, 0.8333, 0.4792], ["N", 1.0, 0.3333, 0.4792], ["Ga", 0.1667, 0.6667, 0.437], ["Ga", 0.3333, 1.0, 0.437], ["Ga", 0.1667, 0.1667, 0.437], ["Ga", 0.3333, 0.5, 0.437], ["Ga", 0.5, 0.8333, 0.437], ["Ga", 0.5, 0.3333, 0.437], ["Ga", 0.6667, 0.6667, 0.437], ["Ga", 0.8333, 1.0, 0.437], ["Ga", 0.6667, 0.1667, 0.437], ["Ga", 0.8333, 0.5, 0.437], ["Ga", 0.0, 0.8333, 0.437], ["Ga", 1.0, 0.3333, 0.437], ["N", 0.0, 0.5, 0.4232], ["N", 0.1667, 0.8333, 0.4232], ["N", 0.0, 0.0, 0.4232], ["N", 0.1667, 0.3333, 0.4232], ["N", 0.3333, 0.6667, 0.4232], ["N", 0.3333, 0.1667, 0.4232], ["N", 0.5, 0.5, 0.4232], ["N", 0.6667, 0.8333, 0.4232], ["N", 0.5, 0.0, 0.4232], ["N", 0.6667, 0.3333, 0.4232], ["N", 0.8333, 0.6667, 0.4232], ["N", 0.8333, 0.1667, 0.4232], ["Ga", 0.0, 0.5, 0.381], ["Ga", 0.1667, 0.8333, 0.381], ["Ga", 0.0, 0.0, 0.381], ["Ga", 0.1667, 0.3333, 0.381], ["Ga", 0.3333, 0.6667, 0.381], ["Ga", 0.3333, 0.1667, 0.381], ["Ga", 0.5, 0.5, 0.381], ["Ga", 0.6667, 0.8333, 0.381], ["Ga", 0.5, 0.0, 0.381], ["Ga", 0.6667, 0.3333, 0.381], ["Ga", 0.8333, 0.6667, 0.381], ["Ga", 0.8333, 0.1667, 0.381], ["N", 0.1667, 0.6667, 0.3672], ["N", 0.3333, 1.0, 0.3672], ["N", 0.1667, 0.1667, 0.3672], ["N", 0.3333, 0.5, 0.3672], ["N", 0.5, 0.8333, 0.3672], ["N", 0.5, 0.3333, 0.3672], ["N", 0.6667, 0.6667, 0.3672], ["N", 0.8333, 1.0, 0.3672], ["N", 0.6667, 0.1667, 0.3672], ["N", 0.8333, 0.5, 0.3672], ["N", 0.0, 0.8333, 0.3672], ["N", 1.0, 0.3333, 0.3672], ["H", 0.3333, 1.0, 0.3452], ["H", 0.1667, 0.1667, 0.3452], ["H", 0.3333, 0.5, 0.3452], ["H", 0.5, 0.8333, 0.3452], ["H", 0.6667, 0.6667, 0.3452], ["H", 0.6667, 0.1667, 0.3452], ["H", 0.8333, 0.5, 0.3452], ["H", 0.0, 0.8333, 0.3452], ["H", 1.0, 0.3333, 0.3452], ["Ga", 0.0022, 0.5005, 0.0001], ["Ga", 0.1692, 0.8328, 0.0011], ["Ga", 0.0036, 0.9996, 0.9989], ["Ga", 0.1715, 0.3348, 0.9983], ["Ga", 0.3368, 0.6669, 0.0011], ["Ga", 0.3383, 0.1697, 0.0], ["Ga", 0.5045, 0.4997, 0.9989], ["Ga", 0.6683, 0.8343, 0.9992], ["Ga", 0.4994, 0.9974, 0.0], ["Ga", 0.6701, 0.3352, 0.9981], ["Ga", 0.8336, 0.6677, 0.9987], ["Ga", 0.8353, 0.1654, 0.0078], ["N", 0.1689, 0.6657, 0.0142], ["N", 0.335, 0.0016, 0.0141], ["N", 0.1691, 0.1672, 0.013], ["N", 0.3364, 0.4994, 0.0136], ["N", 0.5023, 0.8336, 0.0144], ["N", 0.505, 0.334, 0.0137], ["N", 0.6675, 0.6682, 0.0132], ["N", 0.8374, 0.999, 0.014], ["N", 0.6677, 0.1668, 0.0132], ["N", 0.835, 0.5002, 0.0131], ["N", 0.0024, 0.8343, 0.0138], ["N", 0.0036, 0.3331, 0.0137], ["Ga", 0.1673, 0.667, 0.0562], ["Ga", 0.3332, 0.0004, 0.0561], ["Ga", 0.167, 0.1667, 0.0554], ["Ga", 0.3343, 0.4998, 0.0557], ["Ga", 0.5005, 0.8333, 0.0561], ["Ga", 0.5007, 0.3337, 0.0557], ["Ga", 0.6666, 0.6665, 0.0554], ["Ga", 0.8339, 0.9975, 0.0568], ["Ga", 0.6647, 0.167, 0.0565], ["Ga", 0.8332, 0.5004, 0.0554], ["Ga", 0.0001, 0.8333, 0.0558], ["Ga", 0.0029, 0.3354, 0.0567], ["N", 0.0, 0.5, 0.0698], ["N", 0.1667, 0.8333, 0.0698], ["N", 0.0, 0.0, 0.0698], ["N", 0.1667, 0.3333, 0.0698], ["N", 0.3333, 0.6667, 0.0698], ["N", 0.3333, 0.1667, 0.0698], ["N", 0.5, 0.5, 0.0698], ["N", 0.6667, 0.8333, 0.0698], ["N", 0.5, 0.0, 0.0698], ["N", 0.6667, 0.3333, 0.0698], ["N", 0.8333, 0.6667, 0.0698], ["N", 0.8333, 0.1667, 0.0698], ["Ga", 0.0, 0.5, 0.112], ["Ga", 0.1667, 0.8333, 0.112], ["Ga", 0.0, 0.0, 0.112], ["Ga", 0.1667, 0.3333, 0.112], ["Ga", 0.3333, 0.6667, 0.112], ["Ga", 0.3333, 0.1667, 0.112], ["Ga", 0.5, 0.5, 0.112], ["Ga", 0.6667, 0.8333, 0.112], ["Ga", 0.5, 0.0, 0.112], ["Ga", 0.6667, 0.3333, 0.112], ["Ga", 0.8333, 0.6667, 0.112], ["Ga", 0.8333, 0.1667, 0.112], ["N", 0.1667, 0.6667, 0.1258], ["N", 0.3333, 1.0, 0.1258], ["N", 0.1667, 0.1667, 0.1258], ["N", 0.3333, 0.5, 0.1258], ["N", 0.5, 0.8333, 0.1258], ["N", 0.5, 0.3333, 0.1258], ["N", 0.6667, 0.6667, 0.1258], ["N", 0.8333, 1.0, 0.1258], ["N", 0.6667, 0.1667, 0.1258], ["N", 0.8333, 0.5, 0.1258], ["N", 0.0, 0.8333, 0.1258], ["N", 1.0, 0.3333, 0.1258], ["Ga", 0.1667, 0.6667, 0.168], ["Ga", 0.3333, 1.0, 0.168], ["Ga", 0.1667, 0.1667, 0.168], ["Ga", 0.3333, 0.5, 0.168], ["Ga", 0.5, 0.8333, 0.168], ["Ga", 0.5, 0.3333, 0.168], ["Ga", 0.6667, 0.6667, 0.168], ["Ga", 0.8333, 1.0, 0.168], ["Ga", 0.6667, 0.1667, 0.168], ["Ga", 0.8333, 0.5, 0.168], ["Ga", 0.0, 0.8333, 0.168], ["Ga", 1.0, 0.3333, 0.168], ["N", 0.0, 0.5, 0.1818], ["N", 0.1667, 0.8333, 0.1818], ["N", 0.0, 0.0, 0.1818], ["N", 0.1667, 0.3333, 0.1818], ["N", 0.3333, 0.6667, 0.1818], ["N", 0.3333, 0.1667, 0.1818], ["N", 0.5, 0.5, 0.1818], ["N", 0.6667, 0.8333, 0.1818], ["N", 0.5, 0.0, 0.1818], ["N", 0.6667, 0.3333, 0.1818], ["N", 0.8333, 0.6667, 0.1818], ["N", 0.8333, 0.1667, 0.1818], ["Ga", 0.0, 0.5, 0.224], ["Ga", 0.1667, 0.8333, 0.224], ["Ga", 0.0, 0.0, 0.224], ["Ga", 0.1667, 0.3333, 0.224], ["Ga", 0.3333, 0.6667, 0.224], ["Ga", 0.3333, 0.1667, 0.224], ["Ga", 0.5, 0.5, 0.224], ["Ga", 0.6667, 0.8333, 0.224], ["Ga", 0.5, 0.0, 0.224], ["Ga", 0.6667, 0.3333, 0.224], ["Ga", 0.8333, 0.6667, 0.224], ["Ga", 0.8333, 0.1667, 0.224], ["N", 0.1667, 0.6667, 0.2378], ["N", 0.3333, 1.0, 0.2378], ["N", 0.1667, 0.1667, 0.2378], ["N", 0.3333, 0.5, 0.2378], ["N", 0.5, 0.8333, 0.2378], ["N", 0.5, 0.3333, 0.2378], ["N", 0.6667, 0.6667, 0.2378], ["N", 0.8333, 1.0, 0.2378], ["N", 0.6667, 0.1667, 0.2378], ["N", 0.8333, 0.5, 0.2378], ["N", 0.0, 0.8333, 0.2378], ["N", 1.0, 0.3333, 0.2378], ["H", 0.3333, 1.0, 0.2598], ["H", 0.1667, 0.1667, 0.2598], ["H", 0.3333, 0.5, 0.2598], ["H", 0.5, 0.8333, 0.2598], ["H", 0.6667, 0.6667, 0.2598], ["H", 0.6667, 0.1667, 0.2598], ["H", 0.8333, 0.5, 0.2598], ["H", 0.0, 0.8333, 0.2598], ["H", 1.0, 0.3333, 0.2598], ["La", 0.9455, 0.04, 0.8027], ["O", 0.1485, 0.8355, 0.6457], ["O", 0.5945, 0.0637, 0.7093], ["O", 0.6696, 0.7002, 0.7022], ["O", 0.5114, 0.6825, 0.913], ["La", 0.4601, 0.82, 0.6803], ["Sc", 0.1702, 0.6512, 0.9375], ["O", 0.1737, 0.8262, 0.9606], ["O", 0.4766, 0.161, 0.9065], ["O", 0.716, 0.6078, 0.853], ["O", 0.3339, 0.8425, 0.911], ["O", 0.6424, 0.0001, 0.9091], ["Sc", 0.2469, 0.7505, 0.8709], ["O", 0.3496, 0.1753, 0.9593], ["O", 0.4825, 0.745, 0.7407], ["Sc", 0.1787, 0.1756, 0.9359], ["Sc", 0.3594, 0.3289, 0.6716], ["O", 0.476, 0.1345, 0.7587], ["O", 0.9251, 0.3392, 0.8717], ["O", 0.7161, 0.1045, 0.7974], ["O", 0.9988, 0.6401, 0.916], ["O", 0.0851, 0.409, 0.7488], ["Sc", 0.0052, 0.8149, 0.9386], ["Sc", 0.902, 0.2747, 0.7716], ["O", 0.6117, 0.1307, 0.8505], ["La", 0.1149, 0.2181, 0.73], ["O", 0.1748, 0.3204, 0.6466], ["Sc", 0.4369, 0.1327, 0.7169], ["O", 0.4802, 0.9827, 0.961], ["O", 0.3021, 0.4383, 0.7014], ["O", 0.0155, 0.0029, 0.6433], ["La", 0.1018, 0.979, 0.8682], ["Sc", 0.8564, 0.6372, 0.8849], ["Sc", 0.9879, 0.6565, 0.667], ["O", 0.759, 0.8162, 0.7779], ["La", 0.8537, 0.3884, 0.9247], ["O", 0.0158, 0.4917, 0.9608], ["Sc", 0.8128, 0.189, 0.8427], ["O", 0.8957, 0.8216, 0.8993], ["O", 0.0251, 0.687, 0.8586], ["La", 0.9964, 0.5067, 0.8291], ["O", 0.1281, 0.6471, 0.7896], ["La", 0.7798, 0.2778, 0.6859], ["O", 0.1727, 0.9958, 0.9163], ["O", 0.8306, 0.6508, 0.644], ["La", 0.8572, 0.8322, 0.7285], ["O", 0.3304, 0.9656, 0.6904], ["O", 0.3375, 0.5355, 0.7775], ["La", 0.2793, 0.9967, 0.8012], ["La", 0.5987, 0.9916, 0.7555], ["La", 0.5388, 0.6662, 0.8646], ["O", 0.8276, 0.1627, 0.645], ["La", 0.3097, 0.3382, 0.8059], ["O", 0.8834, 0.5045, 0.6965], ["Sc", 0.3398, 0.0069, 0.9371], ["O", 0.315, 0.1659, 0.6422], ["O", 0.4593, 0.8371, 0.8601], ["O", 0.3408, 0.3445, 0.9118], ["O", 0.0155, 0.5027, 0.6461], ["O", 0.2073, 0.5396, 0.9077], ["La", 0.0068, 0.5865, 0.7388], ["O", 0.2857, 0.9397, 0.8543], ["Sc", 0.5796, 0.9388, 0.8254], ["Sc", 0.4261, 0.0867, 0.6578], ["Sc", 0.1644, 0.4816, 0.6718], ["O", 0.2327, 0.5912, 0.8425], ["Sc", 0.6183, 0.3248, 0.7829], ["O", 0.8436, 0.6896, 0.9602], ["Sc", 0.1288, 0.9715, 0.6771], ["O", 0.2757, 0.1682, 0.7018], ["O", 0.5031, 0.4833, 0.6458], ["O", 0.0275, 0.8935, 0.8167], ["Sc", 0.522, 0.3403, 0.9337], ["O", 0.0032, 0.2977, 0.6912], ["O", 0.1852, 0.3368, 0.9588], ["O", 0.1693, 0.1414, 0.7759], ["O", 0.5398, 0.2592, 0.6815], ["O", 0.992, 0.0343, 0.6976], ["O", 0.0058, 0.0038, 0.9585], ["Sc", 0.6683, 0.6594, 0.6624], ["O", 0.9799, 0.29, 0.8123], ["Sc", 0.314, 0.6775, 0.8029], ["O", 0.6388, 0.8064, 0.6458], ["Sc", 0.5036, 0.0165, 0.8843], ["O", 0.5016, 0.4826, 0.9593], ["La", 0.165, 0.3521, 0.8759], ["O", 0.4087, 0.4337, 0.8509], ["O", 0.6753, 0.8737, 0.9606], ["Sc", 0.3598, 0.5103, 0.936], ["O", 0.7507, 0.4119, 0.8173], ["O", 0.529, 0.7339, 0.8128], ["O", 0.512, 0.9859, 0.642], ["O", 0.3218, 0.6464, 0.647], ["O", 0.1418, 0.1742, 0.8402], ["La", 0.826, 0.9685, 0.9212], ["Sc", 0.2938, 0.5592, 0.7339], ["O", 0.7002, 0.4449, 0.9015], ["Sc", 0.5063, 0.8397, 0.9372], ["O", 0.4455, 0.2295, 0.8123], ["La", 0.8311, 0.6752, 0.805], ["O", 0.6732, 0.331, 0.9581], ["O", 0.3422, 0.667, 0.9606], ["O", 0.4186, 0.8909, 0.7958], ["O", 0.041, 0.1499, 0.9032], ["O", 0.5847, 0.4936, 0.7807], ["O", 0.0182, 0.7958, 0.6991], ["O", 0.9107, 0.6986, 0.7589], ["La", 0.5694, 0.3407, 0.8566], ["O", 0.2173, 0.6343, 0.7039], ["Sc", 0.982, 0.146, 0.6632], ["Sc", 0.5562, 0.662, 0.7746], ["O", 0.8857, 0.1047, 0.7528], ["O", 0.7811, 0.9951, 0.8435], ["O", 0.7884, 0.3542, 0.7565]]}, "structure_after_r2scan": {"lattice_angstrom": [[9.567, 5.524, 0.0], [-9.567, 5.524, 0.0], [0.0, 0.0, 46.375]], "sites_fractional": [["Ga", 0.004, 0.4996, 0.6058], ["Ga", 0.166, 0.8346, 0.608], ["Ga", 0.0006, 0.9976, 0.6049], ["Ga", 0.1694, 0.3326, 0.6055], ["Ga", 0.3333, 0.6655, 0.6081], ["Ga", 0.3279, 0.1648, 0.6034], ["Ga", 0.5029, 0.502, 0.6062], ["Ga", 0.6676, 0.8316, 0.6057], ["Ga", 0.5013, 0.9946, 0.6049], ["Ga", 0.6661, 0.3328, 0.5966], ["Ga", 0.8374, 0.6664, 0.6037], ["Ga", 0.8326, 0.1648, 0.6044], ["N", 0.1688, 0.6695, 0.5924], ["N", 0.3343, 0.9992, 0.5919], ["N", 0.1644, 0.1665, 0.5901], ["N", 0.3357, 0.4999, 0.5922], ["N", 0.4999, 0.829, 0.5915], ["N", 0.4986, 0.3334, 0.5909], ["N", 0.6686, 0.6645, 0.5911], ["N", 0.8327, 0.9979, 0.5911], ["N", 0.6656, 0.1646, 0.5905], ["N", 0.8363, 0.4978, 0.5905], ["N", 0.0027, 0.8332, 0.5909], ["N", 0.0023, 0.3328, 0.5915], ["Ga", 0.1681, 0.6683, 0.5502], ["Ga", 0.3327, 0.9987, 0.5497], ["Ga", 0.1654, 0.1669, 0.5487], ["Ga", 0.3334, 0.5006, 0.5499], ["Ga", 0.4995, 0.8315, 0.5496], ["Ga", 0.4976, 0.3338, 0.5482], ["Ga", 0.6666, 0.6667, 0.5493], ["Ga", 0.8332, 0.9989, 0.5493], ["Ga", 0.6664, 0.1641, 0.548], ["Ga", 0.8363, 0.502, 0.5481], ["Ga", 0.0016, 0.8342, 0.5492], ["Ga", 0.001, 0.3337, 0.5495], ["N", 0.0, 0.5, 0.5352], ["N", 0.1667, 0.8333, 0.5352], ["N", 0.0, 0.0, 0.5352], ["N", 0.1667, 0.3333, 0.5352], ["N", 0.3333, 0.6667, 0.5352], ["N", 0.3333, 0.1667, 0.5352], ["N", 0.5, 0.5, 0.5352], ["N", 0.6667, 0.8333, 0.5352], ["N", 0.5, 0.0, 0.5352], ["N", 0.6667, 0.3333, 0.5352], ["N", 0.8333, 0.6667, 0.5352], ["N", 0.8333, 0.1667, 0.5352], ["Ga", 0.0, 0.5, 0.493], ["Ga", 0.1667, 0.8333, 0.493], ["Ga", 0.0, 0.0, 0.493], ["Ga", 0.1667, 0.3333, 0.493], ["Ga", 0.3333, 0.6667, 0.493], ["Ga", 0.3333, 0.1667, 0.493], ["Ga", 0.5, 0.5, 0.493], ["Ga", 0.6667, 0.8333, 0.493], ["Ga", 0.5, 0.0, 0.493], ["Ga", 0.6667, 0.3333, 0.493], ["Ga", 0.8333, 0.6667, 0.493], ["Ga", 0.8333, 0.1667, 0.493], ["N", 0.1667, 0.6667, 0.4792], ["N", 0.3333, 1.0, 0.4792], ["N", 0.1667, 0.1667, 0.4792], ["N", 0.3333, 0.5, 0.4792], ["N", 0.5, 0.8333, 0.4792], ["N", 0.5, 0.3333, 0.4792], ["N", 0.6667, 0.6667, 0.4792], ["N", 0.8333, 1.0, 0.4792], ["N", 0.6667, 0.1667, 0.4792], ["N", 0.8333, 0.5, 0.4792], ["N", 0.0, 0.8333, 0.4792], ["N", 1.0, 0.3333, 0.4792], ["Ga", 0.1667, 0.6667, 0.437], ["Ga", 0.3333, 1.0, 0.437], ["Ga", 0.1667, 0.1667, 0.437], ["Ga", 0.3333, 0.5, 0.437], ["Ga", 0.5, 0.8333, 0.437], ["Ga", 0.5, 0.3333, 0.437], ["Ga", 0.6667, 0.6667, 0.437], ["Ga", 0.8333, 1.0, 0.437], ["Ga", 0.6667, 0.1667, 0.437], ["Ga", 0.8333, 0.5, 0.437], ["Ga", 0.0, 0.8333, 0.437], ["Ga", 1.0, 0.3333, 0.437], ["N", 0.0, 0.5, 0.4232], ["N", 0.1667, 0.8333, 0.4232], ["N", 0.0, 0.0, 0.4232], ["N", 0.1667, 0.3333, 0.4232], ["N", 0.3333, 0.6667, 0.4232], ["N", 0.3333, 0.1667, 0.4232], ["N", 0.5, 0.5, 0.4232], ["N", 0.6667, 0.8333, 0.4232], ["N", 0.5, 0.0, 0.4232], ["N", 0.6667, 0.3333, 0.4232], ["N", 0.8333, 0.6667, 0.4232], ["N", 0.8333, 0.1667, 0.4232], ["Ga", 0.0, 0.5, 0.381], ["Ga", 0.1667, 0.8333, 0.381], ["Ga", 0.0, 0.0, 0.381], ["Ga", 0.1667, 0.3333, 0.381], ["Ga", 0.3333, 0.6667, 0.381], ["Ga", 0.3333, 0.1667, 0.381], ["Ga", 0.5, 0.5, 0.381], ["Ga", 0.6667, 0.8333, 0.381], ["Ga", 0.5, 0.0, 0.381], ["Ga", 0.6667, 0.3333, 0.381], ["Ga", 0.8333, 0.6667, 0.381], ["Ga", 0.8333, 0.1667, 0.381], ["N", 0.1667, 0.6667, 0.3672], ["N", 0.3333, 1.0, 0.3672], ["N", 0.1667, 0.1667, 0.3672], ["N", 0.3333, 0.5, 0.3672], ["N", 0.5, 0.8333, 0.3672], ["N", 0.5, 0.3333, 0.3672], ["N", 0.6667, 0.6667, 0.3672], ["N", 0.8333, 1.0, 0.3672], ["N", 0.6667, 0.1667, 0.3672], ["N", 0.8333, 0.5, 0.3672], ["N", 0.0, 0.8333, 0.3672], ["N", 1.0, 0.3333, 0.3672], ["H", 0.3333, 1.0, 0.3452], ["H", 0.1667, 0.1667, 0.3452], ["H", 0.3333, 0.5, 0.3452], ["H", 0.5, 0.8333, 0.3452], ["H", 0.6667, 0.6667, 0.3452], ["H", 0.6667, 0.1667, 0.3452], ["H", 0.8333, 0.5, 0.3452], ["H", 0.0, 0.8333, 0.3452], ["H", 1.0, 0.3333, 0.3452], ["Ga", 0.9984, 0.5002, 0.9995], ["Ga", 0.1652, 0.832, 0.0007], ["Ga", 0.0013, 0.9997, 0.9988], ["Ga", 0.1688, 0.3333, 0.9983], ["Ga", 0.3323, 0.6653, 0.0008], ["Ga", 0.3342, 0.1687, 0.0001], ["Ga", 0.5004, 0.4995, 0.9989], ["Ga", 0.6645, 0.8332, 0.9996], ["Ga", 0.4954, 0.996, 0.9997], ["Ga", 0.667, 0.335, 0.9982], ["Ga", 0.8313, 0.667, 0.9988], ["Ga", 0.8327, 0.1653, 0.0078], ["N", 0.1654, 0.6653, 0.014], ["N", 0.3315, 0.0005, 0.0141], ["N", 0.1661, 0.1666, 0.0135], ["N", 0.3329, 0.4989, 0.0137], ["N", 0.4983, 0.8323, 0.0144], ["N", 0.5017, 0.3336, 0.0137], ["N", 0.6648, 0.6675, 0.0134], ["N", 0.8345, 0.9986, 0.0141], ["N", 0.6644, 0.1656, 0.0132], ["N", 0.8322, 0.4995, 0.0134], ["N", 0.9996, 0.8342, 0.0139], ["N", 0.0014, 0.3335, 0.0136], ["Ga", 0.1668, 0.6669, 0.0559], ["Ga", 0.3326, 0.0002, 0.0558], ["Ga", 0.1667, 0.1666, 0.0554], ["Ga", 0.3338, 0.4999, 0.0555], ["Ga", 0.4997, 0.833, 0.0559], ["Ga", 0.5002, 0.3337, 0.0555], ["Ga", 0.6662, 0.6663, 0.0553], ["Ga", 0.8338, 0.9975, 0.0566], ["Ga", 0.664, 0.1668, 0.0563], ["Ga", 0.833, 0.5003, 0.0553], ["Ga", 0.9998, 0.8333, 0.0556], ["Ga", 0.0029, 0.3357, 0.0563], ["N", 0.0, 0.5, 0.0698], ["N", 0.1667, 0.8333, 0.0698], ["N", 0.0, 0.0, 0.0698], ["N", 0.1667, 0.3333, 0.0698], ["N", 0.3333, 0.6667, 0.0698], ["N", 0.3333, 0.1667, 0.0698], ["N", 0.5, 0.5, 0.0698], ["N", 0.6667, 0.8333, 0.0698], ["N", 0.5, 0.0, 0.0698], ["N", 0.6667, 0.3333, 0.0698], ["N", 0.8333, 0.6667, 0.0698], ["N", 0.8333, 0.1667, 0.0698], ["Ga", 0.0, 0.5, 0.112], ["Ga", 0.1667, 0.8333, 0.112], ["Ga", 0.0, 0.0, 0.112], ["Ga", 0.1667, 0.3333, 0.112], ["Ga", 0.3333, 0.6667, 0.112], ["Ga", 0.3333, 0.1667, 0.112], ["Ga", 0.5, 0.5, 0.112], ["Ga", 0.6667, 0.8333, 0.112], ["Ga", 0.5, 0.0, 0.112], ["Ga", 0.6667, 0.3333, 0.112], ["Ga", 0.8333, 0.6667, 0.112], ["Ga", 0.8333, 0.1667, 0.112], ["N", 0.1667, 0.6667, 0.1258], ["N", 0.3333, 1.0, 0.1258], ["N", 0.1667, 0.1667, 0.1258], ["N", 0.3333, 0.5, 0.1258], ["N", 0.5, 0.8333, 0.1258], ["N", 0.5, 0.3333, 0.1258], ["N", 0.6667, 0.6667, 0.1258], ["N", 0.8333, 1.0, 0.1258], ["N", 0.6667, 0.1667, 0.1258], ["N", 0.8333, 0.5, 0.1258], ["N", 0.0, 0.8333, 0.1258], ["N", 1.0, 0.3333, 0.1258], ["Ga", 0.1667, 0.6667, 0.168], ["Ga", 0.3333, 1.0, 0.168], ["Ga", 0.1667, 0.1667, 0.168], ["Ga", 0.3333, 0.5, 0.168], ["Ga", 0.5, 0.8333, 0.168], ["Ga", 0.5, 0.3333, 0.168], ["Ga", 0.6667, 0.6667, 0.168], ["Ga", 0.8333, 1.0, 0.168], ["Ga", 0.6667, 0.1667, 0.168], ["Ga", 0.8333, 0.5, 0.168], ["Ga", 0.0, 0.8333, 0.168], ["Ga", 1.0, 0.3333, 0.168], ["N", 0.0, 0.5, 0.1818], ["N", 0.1667, 0.8333, 0.1818], ["N", 0.0, 0.0, 0.1818], ["N", 0.1667, 0.3333, 0.1818], ["N", 0.3333, 0.6667, 0.1818], ["N", 0.3333, 0.1667, 0.1818], ["N", 0.5, 0.5, 0.1818], ["N", 0.6667, 0.8333, 0.1818], ["N", 0.5, 0.0, 0.1818], ["N", 0.6667, 0.3333, 0.1818], ["N", 0.8333, 0.6667, 0.1818], ["N", 0.8333, 0.1667, 0.1818], ["Ga", 0.0, 0.5, 0.224], ["Ga", 0.1667, 0.8333, 0.224], ["Ga", 0.0, 0.0, 0.224], ["Ga", 0.1667, 0.3333, 0.224], ["Ga", 0.3333, 0.6667, 0.224], ["Ga", 0.3333, 0.1667, 0.224], ["Ga", 0.5, 0.5, 0.224], ["Ga", 0.6667, 0.8333, 0.224], ["Ga", 0.5, 0.0, 0.224], ["Ga", 0.6667, 0.3333, 0.224], ["Ga", 0.8333, 0.6667, 0.224], ["Ga", 0.8333, 0.1667, 0.224], ["N", 0.1667, 0.6667, 0.2378], ["N", 0.3333, 1.0, 0.2378], ["N", 0.1667, 0.1667, 0.2378], ["N", 0.3333, 0.5, 0.2378], ["N", 0.5, 0.8333, 0.2378], ["N", 0.5, 0.3333, 0.2378], ["N", 0.6667, 0.6667, 0.2378], ["N", 0.8333, 1.0, 0.2378], ["N", 0.6667, 0.1667, 0.2378], ["N", 0.8333, 0.5, 0.2378], ["N", 0.0, 0.8333, 0.2378], ["N", 1.0, 0.3333, 0.2378], ["H", 0.3333, 1.0, 0.2598], ["H", 0.1667, 0.1667, 0.2598], ["H", 0.3333, 0.5, 0.2598], ["H", 0.5, 0.8333, 0.2598], ["H", 0.6667, 0.6667, 0.2598], ["H", 0.6667, 0.1667, 0.2598], ["H", 0.8333, 0.5, 0.2598], ["H", 0.0, 0.8333, 0.2598], ["H", 1.0, 0.3333, 0.2598], ["La", 0.9225, 0.0633, 0.803], ["O", 0.1667, 0.8568, 0.6479], ["O", 0.6139, 0.0425, 0.7045], ["O", 0.6466, 0.7229, 0.7001], ["O", 0.4914, 0.6767, 0.9125], ["La", 0.5047, 0.8159, 0.6809], ["Sc", 0.1604, 0.6489, 0.9364], ["O", 0.1623, 0.8242, 0.9605], ["O", 0.4647, 0.1578, 0.9081], ["O", 0.6867, 0.6295, 0.8533], ["O", 0.3185, 0.8402, 0.9107], ["O", 0.6278, 0.9863, 0.909], ["Sc", 0.2088, 0.7655, 0.8695], ["O", 0.3375, 0.1705, 0.9599], ["O", 0.4501, 0.7633, 0.7379], ["Sc", 0.1721, 0.1746, 0.9341], ["Sc", 0.3502, 0.3349, 0.668], ["O", 0.4943, 0.1732, 0.7545], ["O", 0.8952, 0.3417, 0.874], ["O", 0.6757, 0.1623, 0.7946], ["O", 0.9956, 0.647, 0.9136], ["O", 0.0488, 0.4372, 0.7482], ["Sc", 0.9946, 0.8118, 0.9373], ["Sc", 0.8803, 0.3047, 0.7724], ["O", 0.5704, 0.1313, 0.8522], ["La", 0.0956, 0.2499, 0.7304], ["O", 0.1747, 0.3278, 0.6463], ["Sc", 0.3984, 0.1668, 0.7181], ["O", 0.4674, 0.977, 0.9611], ["O", 0.2845, 0.4795, 0.7031], ["O", 0.0089, 0.0089, 0.644], ["La", 0.0657, 0.9832, 0.8674], ["Sc", 0.8212, 0.6385, 0.8831], ["Sc", 0.9904, 0.6504, 0.67], ["O", 0.7159, 0.8362, 0.7759], ["La", 0.8435, 0.3994, 0.9229], ["O", 0.0061, 0.4928, 0.9604], ["Sc", 0.7737, 0.2295, 0.8408], ["O", 0.8757, 0.823, 0.9008], ["O", 0.9908, 0.6964, 0.8578], ["La", 0.9686, 0.5405, 0.823], ["O", 0.1165, 0.7022, 0.7882], ["La", 0.7526, 0.2673, 0.6814], ["O", 0.1604, 0.9928, 0.9153], ["O", 0.8435, 0.653, 0.6427], ["La", 0.8292, 0.8668, 0.7299], ["O", 0.2806, 0.9844, 0.6993], ["O", 0.2998, 0.5541, 0.7762], ["La", 0.2214, 0.9824, 0.7995], ["La", 0.5777, 0.0072, 0.7531], ["La", 0.5011, 0.6727, 0.8631], ["O", 0.8231, 0.1631, 0.6435], ["La", 0.3008, 0.3542, 0.8035], ["O", 0.8461, 0.4956, 0.6953], ["Sc", 0.3258, 0.003, 0.9374], ["O", 0.3173, 0.1699, 0.6428], ["O", 0.4249, 0.8479, 0.8582], ["O", 0.3415, 0.3387, 0.9119], ["O", 0.0078, 0.5043, 0.6451], ["O", 0.1891, 0.5218, 0.9094], ["La", 0.9645, 0.61, 0.7386], ["O", 0.2409, 0.9426, 0.8505], ["Sc", 0.5453, 0.9619, 0.8248], ["Sc", 0.3771, 0.0431, 0.6616], ["Sc", 0.1584, 0.4949, 0.6716], ["O", 0.1928, 0.6097, 0.8414], ["Sc", 0.6019, 0.3007, 0.7898], ["O", 0.8394, 0.6845, 0.9605], ["Sc", 0.0947, 0.9657, 0.6796], ["O", 0.2634, 0.22, 0.7027], ["O", 0.5158, 0.4937, 0.6464], ["O", 0.9788, 0.8977, 0.8176], ["Sc", 0.5121, 0.3398, 0.9349], ["O", 0.9903, 0.3063, 0.6897], ["O", 0.1785, 0.3305, 0.9591], ["O", 0.1483, 0.1541, 0.774], ["O", 0.5122, 0.2373, 0.683], ["O", 0.9842, 0.0512, 0.6991], ["O", 0.0004, 0.0045, 0.9588], ["Sc", 0.6896, 0.6625, 0.6639], ["O", 0.9534, 0.3169, 0.8123], ["Sc", 0.2889, 0.7004, 0.8026], ["O", 0.6595, 0.8057, 0.6447], ["Sc", 0.4924, 0.0128, 0.8868], ["O", 0.4903, 0.4821, 0.9598], ["La", 0.1221, 0.354, 0.872], ["O", 0.3682, 0.4397, 0.8505], ["O", 0.6643, 0.8716, 0.9614], ["Sc", 0.3445, 0.5018, 0.9345], ["O", 0.7155, 0.3926, 0.8292], ["O", 0.4952, 0.7511, 0.812], ["O", 0.5058, 0.9913, 0.6444], ["O", 0.3257, 0.6515, 0.6474], ["O", 0.1129, 0.181, 0.8382], ["La", 0.8196, 0.9759, 0.9232], ["Sc", 0.2535, 0.5897, 0.7328], ["O", 0.6772, 0.4489, 0.9019], ["Sc", 0.4938, 0.8311, 0.9377], ["O", 0.4161, 0.2291, 0.8126], ["La", 0.779, 0.6829, 0.8027], ["O", 0.6653, 0.3291, 0.9586], ["O", 0.3302, 0.6615, 0.9605], ["O", 0.394, 0.9138, 0.7939], ["O", 0.0311, 0.1522, 0.9022], ["O", 0.5487, 0.5201, 0.7848], ["O", 0.9637, 0.7864, 0.697], ["O", 0.9005, 0.7527, 0.7594], ["La", 0.5154, 0.326, 0.861], ["O", 0.1545, 0.6372, 0.7005], ["Sc", 0.9801, 0.159, 0.6631], ["Sc", 0.5156, 0.6761, 0.773], ["O", 0.8622, 0.1291, 0.7543], ["O", 0.7484, 0.0322, 0.8372], ["O", 0.8016, 0.4364, 0.7713]]}, "definitions": "The barrier for holes is the channel's valence edge less the insulator's, and that for electrons is the insulator's conduction edge less the channel's. By our own rule, the glass's valence edge passes over one filled level for every 20 anions, which in oxides usually puts it 0.2 to 0.7 eV under the highest, and with nitrogen can put it further. Its conduction edge passes over up to as many empty levels that are spread over fewer than ten atoms.", "run_times": ["r²SCAN and HSE06 on the channel's crystal (4 atoms): 11 s on 16 vCPUs (Intel Xeon).", "melt, quench and vibrations of the glass with PET-MAD, 6 runs (100 atoms): 1,692 to 2,012 s each on 4 vCPUs (AMD EPYC).", "r²SCAN relaxation of the glass in the DFT code, 6 runs (100 atoms): 200 to 399 s each on 16 vCPUs (AMD EPYC, Intel Xeon).", "levels of the glass in the DFT code, once with HSE06 and twice with dielectric-dependent PBE0, 6 runs (100 atoms): 235 to 506 s each on 16 vCPUs (AMD EPYC, Intel Xeon).", "melt and quench of the insulator on the channel with PET-MAD, 10 runs (282 atoms): 1,252 to 2,584 s each on 16 vCPUs (AMD EPYC).", "r²SCAN relaxation of the stack in the DFT code, 10 runs (372 atoms): 445 to 986 s each on 16 vCPUs (Intel Xeon)."]}